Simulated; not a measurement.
{"formula": "Sr6CaZr(BO3)6", "space_group": "R-3", "property": "spin–orbit splittings at the band edges", "method": {"name": "r²SCAN with spin–orbit coupling", "program": "dft", "known_error": "In our tests on 11 semiconductors with no atom heavier than tellurium, r²SCAN's split-off energies were typically 5% under the measured ones (in Carrier and Wei, arXiv:cond-mat/0403409), while its gaps are usually too narrow, and its spin splittings have had only one test against measurement (Sakano et al., arXiv:1205.3005)."}, "notes": ["The bands, and so the gap, were made self-consistent with spin–orbit coupling, with no atom moved.", "The crystal has an inversion, which with time reversal keeps every level twofold, so no band's spins are split.", "Coordinates of k are in the reciprocal axes of the conventional cell.", "The remaining notes are on the crystal's structure and ground state.", "The gap in r²SCAN is typically 20 to 30% too narrow, by our tests."], "values": {"r²SCAN_gap_without_the_coupling_eV": 4.87, "r²SCAN_gap_with_the_coupling_eV": 4.85, "valence_top_at": "near k = (0.64, −0.56, 0.17)", "conduction_bottom_at": "Γ", "valence_spin_splitting_meV": 0, "valence_spin_splitting_coefficient_α_eV_Å": 0, "conduction_split_off_energy_eV": 0.07, "conduction_spin_splitting_meV": 0, "conduction_spin_splitting_coefficient_α_eV_Å": 0}, "structure": {"cell": {"a": 12.3, "c": 9.351}, "sites": [["Sr", "18f", 0.0365, 0.4663, 0.3135], ["Ca", "3a", 0, 0, 0], ["Zr", "3b", 0, 0, 0.5], ["B", "18f", 0.0597, 0.1968, 0.2371], ["O", "18f", 0.0058, 0.2639, 0.1908], ["O", "18f", 0.0355, 0.8673, 0.153], ["O", "18f", 0.045, 0.16, 0.3818]], "relaxed_in": "r²SCAN", "starting_structure": "a calculated one from the Materials Cloud three-dimensional crystals database, as copied in the data set Massive Atomic Diversity"}, "ground_state": {"method": "r²SCAN", "program": "dft", "energy_above_hull_meV_per_atom": 0, "magnetic_order": "none"}, "notes_on_the_results": {"notes": ["Without the coupling, the conduction edge at Γ has three levels within 68 meV. With it, the second pair of levels there lies 60 meV higher than the first, and the third 116 meV higher. That fits one threefold level which the crystal field has split, with a split-off energy of 70 meV, though the levels' orbitals weren't examined.", "Without the coupling, the valence edge isn't a threefold level that lies clear of the other bands, so it gets no split-off energy."]}, "run_times": {"this_property": ["r²SCAN+SOC single point with band energies (32 atoms, 3×3×3 k-mesh, with a search for the band edges): 15 min on 16 vCPUs (Intel Xeon)."]}}